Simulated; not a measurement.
{"formula": "Mg2Co2Al", "space_group": "Immm", "property": "Bader charges", "method": {"name": "r²SCAN, with Bader's analysis of the density", "program": "our DFT code", "known_error": "In our tests on over 100 crystals, our DFT code's and VASP's mean charges of an element differed by 0.01 e in the median, and by about 0.3 e at most, in perchlorates, where our DFT code's match a calculation with all the electrons."}, "notes": ["A Bader charge is not an oxidation state: in a salt it's usually smaller, and in an alloy it also counts how the atoms share the space.", "Our own script averages the atoms' charges, and gives any maximum of the density on a bond between two like atoms of a non-metal or metalloid to those atoms.", "Electrons between the atoms, as in an electride, count as an atom's unless the density has a maximum there.", "The remaining notes are on the crystal's structure and ground state.", "r²SCAN puts the magnetic metals Cr, Fe and Co too low in energy beside many of their compounds, so one that has been made can seem unstable, most of all where that element is among its competing phases.", "r²SCAN can give a metal moments that are too large, or that the real one lacks, and can choose the wrong order."], "caution": "The crystal's structure or ground state is in some doubt; see the notes after the results.", "structure": {"cell": {"a": 4.064, "b": 4.926, "c": 7.709}, "sites": [["Mg", "4i", 0, 0, 0.3055], ["Co", "4g", 0, 0.2601, 0], ["Al", "2b", 0, 0.5, 0.5]], "relaxed_in": "r²SCAN", "starting_structure": "a guess, made by putting other elements into a known structure and scaling its cell"}, "values": {"mean_charges_e": {"Mg": 1.55, "Co": -2.08, "Al": 1.06}, "mean_basin_volumes_Å3": {"Mg": 6.2, "Co": 26.2, "Al": 12.3}}, "ground_state": {"method": "r²SCAN", "program": "our DFT code", "energy_above_hull_meV_per_atom": 235, "magnetic_order": "antiferromagnetic"}, "notes_on_the_results": {"notes": ["The remaining notes are on the crystal's structure and ground state.", "The crystal's relaxation moved far from the starting structure.", "Against the structure on which the magnetic orders were first compared, the lowest one's relaxation strains the crystal by up to 3.5% and shifts atoms by up to 0.05 Å."]}, "run_times": {"this_property": ["Our DFT code, r²SCAN single point with Bader charges (10 atoms, 960 k-points, spin-polarised): 40 s on 16 vCPUs (AMD EPYC)."]}}